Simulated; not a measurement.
{"formula": "Sr2Au3Ga4Sn", "space_group": "P-4m2", "property": "optical response and colour of a metal", "method": {"name": "r²SCAN", "program": "dft", "known_error": "In our tests on 21 metals, its reflectance near 633 nm missed the measured one by 4 percentage points in the median, but by 19 to 28 in copper, TiN and AuAl₂, and in an earlier test by 38 in VN."}, "notes": ["The spectrum is that of independent particles, without local fields or spin–orbit coupling. The free electrons' damping isn't calculated, but taken as 0.1 eV. The transitions between bands are smeared by 0.1 eV, and their lifetimes, which would smooth peaks and dips, are left out.", "A reflectance is a flat surface's at normal incidence, and the colour is that of its mirror reflection in daylight. They and ε are means over polarisations. The film is free-standing and has that mean ε, and the sunlight is AM1.5G. The sphere is far smaller than the wavelength, and a value for a range is a mean over photon energy.", "r²SCAN puts the filled d bands of Au too high, so any transitions from them begin too low, in a true metal by some tenths of an eV.", "The lowest plasmon is taken as the first energy at which ε₁ rises through zero with an ε₂ under 2, or under 5 if that zero is sharp. The strongest peak of energy loss can lie far higher. Over 8 eV ε₁ often grazes zero, so the plasmon can be many eV wide, and another zero could have counted. Its energy hasn't been tested against measurement."], "structure": {"cell": {"a": 4.46, "c": 11.07}, "sites": [["Sr", "2g", 0, 0.5, 0.258], ["Au", "1a", 0, 0, 0], ["Au", "2g", 0, 0.5, 0.624], ["Ga", "1c", 0.5, 0.5, 0.5], ["Ga", "1d", 0, 0, 0.5], ["Ga", "2g", 0, 0.5, 0.8536], ["Sn", "1b", 0.5, 0.5, 0]], "relaxed_in": "r²SCAN", "starting_structure": "a calculated one from the Alexandria database"}, "values": {"unscreened_plasma_energy_of_free_electrons_eV": 5.01, "least_unscreened_plasma_energy_over_polarisations_eV": 3.68, "polarisation_of_plasmon_and_onset": "across c", "lowest_plasmon_eV": 12.46, "interband_onset_eV": null, "reflectance_percent": {"450 nm": 53, "550 nm": 59, "633 nm": 62, "650 nm": 61}, "permittivity_at_633_nm": {"ε1": -8.4, "ε2": 21}, "interband_ε2": {"0.5 eV": 69, "0.75 eV": 52, "1 eV": 31, "1.25 eV": 23, "1.5 eV": 21, "2 eV": 19, "3 eV": 12, "5 eV": 5.0}, "plasmonic_quality_−ε1/ε2_at_633_nm": 0.4, "colour_CIELAB": {"L*": 82, "a*": 0, "b*": 6, "C*": 6}, "sunlight_absorbed_by_an_opaque_piece_percent": 35, "daylight_through_a_10_nm_film_percent": 28, "width_of_hyperbolic_range_eV": 0.0, "absorption_of_a_small_sphere_in_water_um2_per_um3": {"400 to 700 nm": 19, "700 to 1350 nm": 5.4}, "mean_interband_ε2_from_800_to_2500_nm": 38}, "ground_state": {"method": "r²SCAN", "program": "dft", "energy_above_hull_meV_per_atom": 9, "magnetic_order": "none"}, "notes_on_the_results": {"notes": ["The free electrons' plasma energy is 5.01 eV (5.6 across c and 3.7 along c). The plasmon is given for light polarised across c, where the crystal conducts best. With the transitions between bands, the lowest plasmon lies at 12.46 eV, where that polarisation's ε₁ rises through zero and ε₂, with the free electrons' part, is 0.81.", "For light polarised across c, the ε₂ of the transitions between bands is already over 1 at 0.3 eV, the lowest energy that is looked at, so no onset is given. A clear window, in which it stays under 1 just above the plasmon, is looked for only where the plasmon lies under 5 eV.", "At 633 nm, by axis, ε is −11 + 25i across c and −4.2 + 12i along c. Depending on the polarisation, it reflects 66% across c and 54% along c, a contrast of 12 points.", "The absorption of a small sphere of it in water has no strong, clear peak between 0.5 and 5 eV, but rises to 101 μm² per μm³ by 5 eV. The sphere's plasmon needs ε₁ near −3.5 and a small ε₂.", "From 2.24 eV to 2.73 eV, ε₁ is negative for one polarisation and positive for another, and that is the widest of several such stretches. But to count as hyperbolic it has to be larger in size than ε₂ in both, and no such range is 0.05 eV wide. Within that stretch it comes nearest at 2.60 eV, where ε is −6.2 + 11i across c and 0.29 + 13i along c."]}, "run_times": {"this_property": ["r²SCAN single point with independent-particle optics (10 atoms, 294 k-points, 147-point k-mesh for the optics, 147 bands, k·p interpolation between the k-points): 94 s on 4 vCPUs (AMD EPYC)."]}}